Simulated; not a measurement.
{"formula": "Mn5Si3O12", "space_group": "I4_1/a", "property": "electric field gradients and quadrupole couplings", "method": {"name": "r²SCAN+U (U = 1.7 eV on Mn)", "program": "dft", "known_error": "In our tests on 74 crystals, none a known magnet or with a U, 83 quadrupole couplings lay typically 10% from the measured ones, but small ones can be far off, and in four salts with nearly degenerate d orbitals Fe's Mössbauer splittings were mostly 1.6 to 3 times too large."}, "notes": ["The gradients are for atoms at rest. Vzz is the tensor's principal value of largest size. A coupling is the size of eQVzz/h, for the isotope's tabulated quadrupole moment Q (Stone, IAEA, INDC(NDS)-0833, 2021). A site's number counts its element's sites in the structure's order.", "The gradients are those of the magnetic state, whose order, uneven filling of the orbitals or slight distortion can give a site a gradient or an asymmetry that the structure's symmetry forbids. Where it makes a site's atoms differ, the largest is given. An NQR line leaves out the hyperfine field of that order, which would split it.", "The remaining notes are on the crystal's structure and ground state.", "The measured crystal that matches it was made under high pressure, and may be only metastable at normal pressure.", "In our tests on oxides of divalent Mn or Ni, the gap in r²SCAN with a U was mostly too narrow, by up to 1.8 eV.", "r²SCAN+U can choose the wrong magnetic order, or give one to a crystal that really has none.", "With a U, an order of the d orbitals can distort a crystal far more than it really does."], "caution": "Some of these results are doubtful; see the notes after them.", "structure": {"origin_choice": 2, "cell": {"a": 11.811, "c": 11.895}, "sites": [["Mn", "8c", 0, 0, 0], ["Mn", "8d", 0, 0, 0.5], ["Mn", "8e", 0, 0.25, 0.3722], ["Mn", "16f", 0.126, 0.0019, 0.7512], ["Si", "4a", 0, 0.25, 0.125], ["Si", "4b", 0, 0.25, 0.625], ["Si", "16f", 0.1244, 0.4956, 0.7598], ["O", "16f", 0.035, 0.0495, 0.33], ["O", "16f", 0.0362, 0.4421, 0.8535], ["O", "16f", 0.0466, 0.153, 0.0385], ["O", "16f", 0.0532, 0.3426, 0.5354], ["O", "16f", 0.1485, 0.0409, 0.5444], ["O", "16f", 0.1677, 0.4676, 0.0624]], "relaxed_in": "r²SCAN+U (U = 1.7 eV on Mn)", "starting_structure": "a measured one from the Crystallography Open Database"}, "values": {"sites": {"Mn1": {"Vzz_1e21_V_per_m2": -6.26, "asymmetry": 0.28, "Vzz_axis": "towards a neighbouring O", "isotope": "55Mn", "quadrupole_coupling_size_MHz": 49.9, "highest_NQR_line_MHz": 14.8}, "Mn2": {"Vzz_1e21_V_per_m2": -4.93, "asymmetry": 0.95, "Vzz_axis": "at 90° to its shortest bond (to O)", "isotope": "55Mn", "quadrupole_coupling_size_MHz": 39.4, "highest_NQR_line_MHz": 10.5}, "Mn3": {"Vzz_1e21_V_per_m2": 2.91, "asymmetry": 0.71, "Vzz_axis": "at right angles to c", "isotope": "55Mn", "quadrupole_coupling_size_MHz": 23.2, "highest_NQR_line_MHz": 6.43}, "Mn4": {"Vzz_1e21_V_per_m2": -3.81, "asymmetry": 0.26, "Vzz_axis": "at 26° to its shortest bond (to O)", "isotope": "55Mn", "quadrupole_coupling_size_MHz": 30.4, "highest_NQR_line_MHz": 9.02}, "Si1": {"Vzz_1e21_V_per_m2": -1.32, "asymmetry": 0.0}, "Si2": {"Vzz_1e21_V_per_m2": -2.01, "asymmetry": 0.0}, "Si3": {"Vzz_1e21_V_per_m2": -2.42, "asymmetry": 0.19}, "O1": {"Vzz_1e21_V_per_m2": 5.29, "asymmetry": 0.12, "isotope": "17O", "quadrupole_coupling_size_MHz": 3.28, "highest_NQR_line_MHz": 0.98}, "O2": {"Vzz_1e21_V_per_m2": 5.68, "asymmetry": 0.84, "isotope": "17O", "quadrupole_coupling_size_MHz": 3.52, "highest_NQR_line_MHz": 0.955}, "O3": {"Vzz_1e21_V_per_m2": 5.97, "asymmetry": 0.49, "isotope": "17O", "quadrupole_coupling_size_MHz": 3.7, "highest_NQR_line_MHz": 1.06}, "O4": {"Vzz_1e21_V_per_m2": 5.82, "asymmetry": 0.52, "isotope": "17O", "quadrupole_coupling_size_MHz": 3.61, "highest_NQR_line_MHz": 1.03}, "O5": {"Vzz_1e21_V_per_m2": 6.68, "asymmetry": 0.62, "isotope": "17O", "quadrupole_coupling_size_MHz": 4.14, "highest_NQR_line_MHz": 1.17}, "O6": {"Vzz_1e21_V_per_m2": 4.85, "asymmetry": 0.35, "isotope": "17O", "quadrupole_coupling_size_MHz": 3.0, "highest_NQR_line_MHz": 0.879}}}, "ground_state": {"method": "r²SCAN+U", "program": "dft", "energy_above_hull_meV_per_atom": 40, "magnetic_order": "ferromagnetic", "kind_of_order_is_decided_in_this_method": false}, "notes_on_the_results": {"notes": ["By Löwdin's projections, Mn1's d orbitals hold 4.98 electrons, and dxy + dx²−y² − (dxz + dyz)/2 − dz² is −0.46, with z along the axis of Vzz; Mn2's d orbitals hold 4.98 electrons, and dxy + dx²−y² − (dxz + dyz)/2 − dz² is −0.39, with z along the axis of Vzz; Mn4's d orbitals hold 5.20 electrons, and dxy + dx²−y² − (dxz + dyz)/2 − dz² is −0.03, with z along the axis of Vzz. These counts move charge from anions to cations, so they compare only between sites with like neighbours, and to about 0.03 electron. A positive imbalance makes Vzz more positive, but uneven p orbitals, which aren't counted, often outweigh it.", "Where the asymmetry is near 1, Vzz's sign and axis say little.", "The remaining notes are on the crystal's structure and ground state.", "The crystal's relaxation began in space group Ia-3d with 80 atoms in the primitive cell, and didn't keep that symmetry.", "The magnetic order is undecided, since the lowest states are too close to rank with confidence.", "The gap depends on the order: in r²SCAN+U and on the same k-points, another state, with opposed spins and no net moment, has a gap that is 0.17 eV wider.", "The electrons with a U may settle in several states, and this is the lowest that a search found in this cell."]}, "run_times": {"this_property": ["r²SCAN+U single point with electric field gradients (80 atoms, 4×4×4 k-mesh, spin-polarised): 2.7 min on 16 vCPUs (AMD EPYC).", "r²SCAN+U single point (80 atoms, 4×4×4 k-mesh, spin-polarised): 3.5 min on 16 vCPUs (AMD EPYC).", "Together these used 99 vCPU-minutes."]}}